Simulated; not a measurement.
{"what": "the Si 2p XPS line, atom by atom", "series": ["the Si 2p line in this stack, by the atom's bonds and depth, with typical atoms of the commonest and the most unlike bondings", "the Si 2p line of a film, from that of the Si beside it, by the film", "the Si 2p line of Si in each bonding at an interface, from that of the Si there, by the stack"], "stack": "La-doped HfO₂/SiO₂ on Si(001)", "model": "The clean cell has 287 atoms and is 10.9 × 10.9 Å in the plane. It repeats 16 Å of Si, 6 Å of amorphous SiO₂, 11 Å of amorphous HfO₂ and 6 Å of amorphous SiO₂, with no vacuum. The cell is a periodic stack of 16 Å of Si(001), at its own r²SCAN lattice in the plane, and 11 Å of amorphous HfO₂, of about 9.0 g/cm³, with 6 Å of amorphous SiO₂ between them on each side. Two La atoms (1.7×10¹⁴ cm⁻²) lie at each interface of the SiO₂ with the HfO₂, as a dipole layer. The channel's two faces have 24 Si–O and 4 Si–H bonds, and 2 Si–Si between their own atoms. The film has just enough oxygen to close every shell. The learned potentials NEP89 and PET-MAD melted the film and cooled it over about 160 ps, with restraints that kept the faces' chosen bonds, the layers and a small dipole, and kept it from crystallising. It was chosen from several such quenches for a clean gap and a weak field in the channel, in r²SCAN. r²SCAN made and undid 24 defects in it, to let it settle, and relaxed its atoms and its period. A real interface has many local structures, and this is only one model.", "method": "XPS binding energies by ΔSCF in VASP 6.6.1, with plane waves to 420 eV and PAW potentials, in the screened hybrid HSE06, the meta-GGA r²SCAN and the GGA PBEsol, each self-consistent. A binding energy is the total energy with one core electron taken from one atom, less the ground state's, with the atoms held. The valence electrons relax about the hole. The hole is spherical and has no spin, and the other core electrons are frozen, so there are no multiplets, spin–orbit splittings, satellites or widths. The structures were relaxed beforehand in our DFT code's HSE06. The runs have the one k-point (¼, ¼, ¼). The electron leaves the cell, and the hole's periodic images are removed by this study's own solution of Komsa and Pasquarello's model, with the layers' calculated optical permittivities. That leaves a lone hole at its nearest interface, with the thick layer on each side going on for ever, and with any layer of under 8.5 Å between them as it is. No layer has free carriers. The PAW files are H, Hf_sv_GW, La, O and Si_GW. VASP's warning from BRMIX comes once, as a charged cell's run starts from neutral atoms' densities, and is harmless there. Where mixing didn't settle, a run went on by direct minimisation, and any error from FEXCP is that first try's.", "known_errors": "Against measurements, this study's HSE06 values (r²SCAN's at metals) were off on average by 0.32 eV (28.4%) in 55 shifts of atoms at interfaces or defects (with the right sign in 50 of the 51 of 0.3 eV or more), 0.33 eV (12.1%) in 16 shifts between layers (with the right sign in 16 of the 16 of 0.3 eV or more) and 0.42 eV (42% of a typical shift of 1 eV) in 38 lines counted from another element's or from a metal's Fermi level. Our marks are 25% with nine right signs in ten for each of the first two groups, and 0.5 eV for the third. By those, the first misses. Without GeO₂'s values, whose miss led us to change Ge's PAW file, the first group was 0.29 eV (26.6%) off, and the first misses. 49 more measured values have no calculated one. A measured peak's assignment to a bonding is itself often inferred, and some were measured on another shell, as Ga's and Ge's 3d. Of the shifts in the first two groups, Si's 36 were 0.20 eV (10.8%) off. As a test of the frozen core, HSE06's shifts between gas molecules were set against all-electron ΔSCF in PySCF: Si 2p was, on average over 5 shifts, 0.26 eV (12%) too large. In r²SCAN, a cell of twice the area moved six shifts in three clean stacks by up to 0.04 eV (4% of a shift of 1 eV), and a 4 × 4 mesh of k-points by up to 0.01. A shift between two layers includes this model's interface dipole. Its error can only be judged from the band offsets, which have the functional's own error too.", "notes": ["No hole was made on La, as in tests that pulled its empty 4f shell under the filled levels, and didn't converge."], "conventions": "A shift is positive where the binding energy is higher, and counts from a layer's mean line in the clean stack: Si 2p from that of the Si. A mean line is that of the layer's regular inner atoms, with their mean initial state and the mean screening of up to three of them. A shift's initial-state part is that of the core's Kohn–Sham level in the ground state, and its final-state part is the rest, which comes from how the hole is screened. Each binding energy is calculated as a difference from the same line in a gas, and put on an absolute scale by the measured Si 2p at 107.3 eV in SiH₄ (as given in Ozaki, arXiv:1607.05544, 2016). A shift uses no measured value. The valence edge of Si is its bulk's, at the layer's middle in the clean stack, in each functional's own bands, and a crystal's includes spin–orbit coupling. Its distance from this cell's last filled level is our DFT code's, with r²SCAN's for PBEsol. A measurement from the Fermi level is higher by that level's height over the edge. An IAO charge is an atom's charge in our DFT code's intrinsic atomic orbitals, in HSE06, without the hole. Atoms keep their numbers in the clean stack. A depth counts from the plane that divides two layers, which an interface's own atoms can lie on either side of. Interface 1 is the upper (001) face of Si under SiO₂. Interface 2 is the first interface of SiO₂ with HfO₂. Interface 3 is the second interface of SiO₂ with HfO₂. Interface 4 is the lower (001) face of Si under SiO₂.", "mean_lines": [{"line": "Si 2p", "layer": "Si", "inner_atoms": 64, "of_which_a_hole_counts_in_the_mean": 1, "shift_eV": "the zero", "Si 2p binding energy from the valence edge of Si, eV": {"HSE06": 99.15, "r²SCAN": 99.28, "PBEsol": 99.59}, "standard_deviation_of_their_initial_state_shifts_in_PBEsol_eV": 0.07, "slope_of_the_layer's_initial_state_shifts_along_z_in_PBEsol_eV_per_nm": 0.04, "part of the line that is screening by the other layers, in the continuum model, eV": 0.02}, {"line": "Si 2p", "layer": "amorphous SiO₂ between interfaces 1 and 2", "inner_atoms": 10, "of_which_a_hole_counts_in_the_mean": 3, "shift_eV": {"HSE06": 3.79, "r²SCAN": 3.88, "PBEsol": 3.49}, "Si 2p binding energy from the valence edge of Si, eV": {"HSE06": 102.93, "r²SCAN": 103.16, "PBEsol": 103.09}, "standard_deviation_of_their_initial_state_shifts_in_PBEsol_eV": 0.25, "slope_of_the_layer's_initial_state_shifts_along_z_in_PBEsol_eV_per_nm": 0.08, "part of the line that is screening by the other layers, in the continuum model, eV": -0.59}, {"line": "Si 2p", "layer": "amorphous SiO₂ between interfaces 3 and 4", "inner_atoms": 10, "of_which_a_hole_counts_in_the_mean": 3, "shift_eV": {"HSE06": 3.65, "r²SCAN": 3.74, "PBEsol": 3.37}, "Si 2p binding energy from the valence edge of Si, eV": {"HSE06": 102.8, "r²SCAN": 103.03, "PBEsol": 102.96}, "standard_deviation_of_their_initial_state_shifts_in_PBEsol_eV": 0.31, "slope_of_the_layer's_initial_state_shifts_along_z_in_PBEsol_eV_per_nm": -0.04, "part of the line that is screening by the other layers, in the continuum model, eV": -0.53}], "atoms_with_a_hole": [{"atom": "Si89", "place": "0.6 Å into the Si from interface 1", "bonds_angstrom": {"H100": 1.477, "Si86": 2.331, "Si83": 2.335, "Si90": 2.406}, "iao_charge": 0.07, "Si 2p shift, eV": {"HSE06": 0.01, "r²SCAN": 0.02, "PBEsol": -0.02}, "parts_of_PBEsol's_shift_eV": {"initial_state": -0.24, "final_state": 0.22}}, {"atom": "Si95", "place": "0.5 Å into the Si from interface 1", "bonds_angstrom": {"H106": 1.484, "O98": 1.654, "Si84": 2.339, "Si85": 2.343}, "iao_charge": 0.68, "Si 2p shift, eV": {"HSE06": 1.11, "r²SCAN": 1.16, "PBEsol": 1.0}, "parts_of_PBEsol's_shift_eV": {"initial_state": 0.4, "final_state": 0.6}}, {"atom": "Si241", "place": "1.7 Å into the amorphous SiO₂ from interface 1", "bonds_angstrom": {"O203": 1.592, "O103": 1.606, "O104": 1.61, "O204": 1.619}, "iao_charge": 1.83, "Si 2p shift, eV": {"HSE06": 3.7, "r²SCAN": 3.81, "PBEsol": 3.41}, "parts_of_PBEsol's_shift_eV": {"initial_state": 1.54, "final_state": 1.87}}, {"atom": "Si202", "place": "2.4 Å into the amorphous SiO₂ from interface 1", "bonds_angstrom": {"O102": 1.595, "O234": 1.612, "O194": 1.616, "O244": 1.655}, "iao_charge": 1.82, "Si 2p shift, eV": {"HSE06": 4.11, "r²SCAN": 4.2, "PBEsol": 3.79}, "parts_of_PBEsol's_shift_eV": {"initial_state": 1.81, "final_state": 1.98}}, {"atom": "Si215", "place": "2.2 Å into the amorphous SiO₂ from interface 2", "bonds_angstrom": {"O237": 1.614, "O201": 1.621, "O260": 1.624, "O135": 1.632}, "iao_charge": 1.77, "Si 2p shift, eV": {"HSE06": 3.49, "r²SCAN": 3.58, "PBEsol": 3.21}, "parts_of_PBEsol's_shift_eV": {"initial_state": 1.21, "final_state": 2.0}}, {"atom": "Si235", "place": "0.1 Å into the amorphous HfO₂ from interface 2", "bonds_angstrom": {"O270": 1.587, "O177": 1.589, "O280": 1.631, "O193": 1.655}, "iao_charge": 1.73, "Si 2p shift, eV": {"HSE06": 2.63, "r²SCAN": 2.72, "PBEsol": 2.41}, "parts_of_PBEsol's_shift_eV": {"initial_state": 0.55, "final_state": 1.86}}, {"atom": "Si129", "place": "0.3 Å into the amorphous HfO₂ from interface 3", "bonds_angstrom": {"O173": 1.608, "O150": 1.681, "O246": 1.781, "O139": 1.8, "O266": 1.816}, "iao_charge": 1.71, "Si 2p shift, eV": {"HSE06": 4.0, "r²SCAN": 4.09, "PBEsol": 3.68}, "parts_of_PBEsol's_shift_eV": {"initial_state": 1.92, "final_state": 1.76}}, {"atom": "Si162", "place": "1.2 Å into the amorphous SiO₂ from interface 3", "bonds_angstrom": {"O256": 1.607, "O254": 1.627, "O158": 1.637, "O195": 1.639}, "iao_charge": 1.79, "Si 2p shift, eV": {"HSE06": 3.72, "r²SCAN": 3.81, "PBEsol": 3.44}, "parts_of_PBEsol's_shift_eV": {"initial_state": 1.42, "final_state": 2.02}}, {"atom": "Si187", "place": "1.7 Å into the amorphous SiO₂ from interface 3", "bonds_angstrom": {"O271": 1.588, "O266": 1.616, "O195": 1.633, "O262": 1.656}, "iao_charge": 1.83, "Si 2p shift, eV": {"HSE06": 4.1, "r²SCAN": 4.19, "PBEsol": 3.81}, "parts_of_PBEsol's_shift_eV": {"initial_state": 1.73, "final_state": 2.08}}, {"atom": "Si170", "place": "2.2 Å into the amorphous SiO₂ from interface 4", "bonds_angstrom": {"O131": 1.588, "O196": 1.62, "O114": 1.631, "O145": 1.646}, "iao_charge": 1.8, "Si 2p shift, eV": {"HSE06": 3.26, "r²SCAN": 3.35, "PBEsol": 2.99}, "parts_of_PBEsol's_shift_eV": {"initial_state": 1.13, "final_state": 1.86}}, {"atom": "Si4", "place": "0.4 Å into the Si from interface 4", "bonds_angstrom": {"O108": 1.634, "O114": 1.645, "Si10": 2.327, "Si15": 2.435}, "iao_charge": 1.08, "Si 2p shift, eV": {"HSE06": 1.81, "r²SCAN": 1.85, "PBEsol": 1.64}, "parts_of_PBEsol's_shift_eV": {"initial_state": 1.02, "final_state": 0.62}}, {"atom": "Si8", "place": "0.6 Å into the Si from interface 4", "bonds_angstrom": {"O118": 1.666, "Si14": 2.33, "Si11": 2.349, "Si1": 2.432}, "iao_charge": 0.57, "Si 2p shift, eV": {"HSE06": 0.96, "r²SCAN": 0.98, "PBEsol": 0.88}, "parts_of_PBEsol's_shift_eV": {"initial_state": 0.57, "final_state": 0.31}}, {"atom": "Si10", "place": "1.9 Å into the Si from interface 4", "bonds_angstrom": {"Si4": 2.327, "Si19": 2.327, "Si1": 2.342, "Si18": 2.368}, "iao_charge": -0.11, "Si 2p shift, eV": {"HSE06": -0.27, "r²SCAN": -0.26, "PBEsol": -0.24}, "parts_of_PBEsol's_shift_eV": {"initial_state": -0.34, "final_state": 0.1}}, {"atom": "Si43", "place": "7.2 Å into the Si from interface 4", "bonds_angstrom": {"Si56": 2.345, "Si40": 2.355, "Si35": 2.356, "Si51": 2.364}, "iao_charge": 0.0, "Si 2p shift, eV": {"HSE06": -0.01, "r²SCAN": -0.01, "PBEsol": -0.01}, "parts_of_PBEsol's_shift_eV": {"initial_state": -0.01, "final_state": 0.0}}], "agreement_of_the_functionals_on_those_shifts": {"margin": 0.1, "all methods": {"on_each_atom's_sign": {"agree": 12, "disagree": 0, "too_close_to_tell": 2}, "on_each_pair's_order": {"agree": 87, "disagree": 0, "too_close_to_tell": 4}}, "r²SCAN against HSE06": {"on_each_atom's_sign": {"agree": 12, "disagree": 0, "too_close_to_tell": 2}, "on_each_pair's_order": {"agree": 87, "disagree": 0, "too_close_to_tell": 4}, "mean_difference": 0.0621, "mean_absolute_difference_as_percent_of_the_mean_size": 2.6, "mean_absolute_difference_in_changes_between_atoms_as_percent_of_their_mean_size": 2.2}, "PBEsol against HSE06": {"on_each_atom's_sign": {"agree": 12, "disagree": 0, "too_close_to_tell": 2}, "on_each_pair's_order": {"agree": 87, "disagree": 0, "too_close_to_tell": 4}, "mean_difference": -0.188, "mean_absolute_difference_as_percent_of_the_mean_size": 8.1, "mean_absolute_difference_in_changes_between_atoms_as_percent_of_their_mean_size": 7.4}}, "PBEsol's initial-state shifts of all the Si atoms, with no hole": [{"layer": "Si", "bonded_to": "two Si, one H and one O", "atoms": 2, "mean_eV": 0.42, "range_eV": [0.4, 0.43]}, {"layer": "Si", "bonded_to": "three Si and one H", "atoms": 2, "mean_eV": -0.28, "range_eV": [-0.32, -0.24]}, {"layer": "Si", "bonded_to": "two O and two Si", "atoms": 10, "mean_eV": 0.96, "range_eV": [0.74, 1.31]}, {"layer": "Si", "bonded_to": "three Si and one O", "atoms": 2, "mean_eV": 0.76, "range_eV": [0.57, 0.94]}, {"layer": "Si", "bonded_to": "four Si", "atoms": 80, "mean_eV": -0.05, "range_eV": [-0.51, 0.17]}, {"layer": "amorphous SiO₂ between interfaces 1 and 2", "bonded_to": "four O", "atoms": 13, "mean_eV": 1.4, "range_eV": [0.55, 1.95]}, {"layer": "amorphous SiO₂ between interfaces 3 and 4", "bonded_to": "four O", "atoms": 12, "mean_eV": 1.35, "range_eV": [0.65, 1.75]}, {"layer": "amorphous SiO₂ between interfaces 3 and 4", "bonded_to": "five O", "atoms": 1, "mean_eV": 1.92}], "median minutes for one hole on 32 CPUs, with each functional starting from the last one's orbitals": {"PBEsol": 39.1, "r²SCAN": 14.1, "HSE06": 63.5}, "run_times": ["single points of the ground state in VASP, in PBEsol, then r²SCAN, then HSE06 (287 atoms): 8,296 s on 32 vCPUs (AMD EPYC).", "single points with a core hole in VASP, in PBEsol, then r²SCAN, then HSE06, 14 runs (287 atoms): 4,664 to 10,968 s each on 32 vCPUs (AMD EPYC, Intel Xeon)."]}